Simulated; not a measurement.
{"formula": "HfNb2Au", "space_group": "P4mm", "property": "electric field gradients and quadrupole couplings", "method": {"name": "r²SCAN", "program": "dft", "known_error": "These runs use's own PAW data, which differ from the ground state's."}, "notes": ["The gradients are for atoms at rest. Vzz is the tensor's principal value of largest size. A coupling is the size of eQVzz/h, for the isotope's tabulated quadrupole moment Q (Stone, IAEA, INDC(NDS)-0833, 2021). A site's number counts its element's sites in the structure's order.", "Spin–orbit coupling is left out, which can move the gradients at and beside Hf and Au. In our tests it moved some heavy elements' by next to nothing, and Bi's in Bi₂Se₃ by over half."], "caution": "Some of these results are doubtful; see the notes after them.", "structure": {"cell": {"a": 3.417, "c": 6.39}, "sites": [["Hf", "1a", 0, 0, 0], ["Nb", "1a", 0, 0, 0.4828], ["Nb", "1b", 0.5, 0.5, 0.2621], ["Au", "1b", 0.5, 0.5, 0.7485]], "relaxed_in": "r²SCAN", "starting_structure": "a calculated one from the Alexandria database"}, "values": {"sites": {"Hf": {"Vzz_1e21_V_per_m2": 6.08, "asymmetry": 0.0, "isotope": "177Hf", "quadrupole_coupling_size_MHz": 496, "highest_NQR_line_MHz": 106}, "Nb1": {"Vzz_1e21_V_per_m2": 6.48, "asymmetry": 0.0, "isotope": "93Nb", "quadrupole_coupling_size_MHz": 50.1, "highest_NQR_line_MHz": 8.36}, "Nb2": {"Vzz_1e21_V_per_m2": 9.36, "asymmetry": 0.0, "isotope": "93Nb", "quadrupole_coupling_size_MHz": 72.4, "highest_NQR_line_MHz": 12.1}, "Au": {"Vzz_1e21_V_per_m2": -21.5, "asymmetry": 0.0, "Vzz_axis": "along c (towards a neighbouring Nb)", "isotope": "197Au", "quadrupole_coupling_size_MHz": 284, "highest_NQR_line_MHz": 142}}}, "ground_state": {"method": "r²SCAN", "program": "dft", "energy_above_hull_meV_per_atom": 95, "magnetic_order": "none"}, "notes_on_the_results": {"notes": ["By Löwdin's projections in the DFT code, Au's d orbitals hold 9.51 electrons, and dxy + dx²−y² − (dxz + dyz)/2 − dz² is +0.04, with z along the axis of Vzz. These counts move charge from anions to cations, so they compare only between sites with like neighbours, and to about 0.03 electron. A positive imbalance makes Vzz more positive, but uneven p orbitals, which aren't counted, often outweigh it.", "The gradient at Au is less sure than the known error says. Those of linear gold(I) were 11 to 38% too small, and those of square-planar gold(III) up to 1.9 mm/s off, most of all where the measured one is near zero.", "At Hf, Nb1 and Nb2, a coarser mesh of k-points may change the gradient by up to a quarter, or by 0.04 × 10²¹ V/m² where it is small."]}, "run_times": {"this_property": ["r²SCAN single point with electric field gradients (4 atoms, 13,750 k-points): 2.9 min on 4 vCPUs (Intel Xeon).", "r²SCAN single point with electric field gradients on a coarser k-mesh as a check (4 atoms, 5,202 k-points): 46 s on 4 vCPUs (Intel Xeon).", "r²SCAN single point (4 atoms, 2,744 k-points): 49 s on 4 vCPUs (Intel Xeon).", "Together these used 18 vCPU-minutes."]}}